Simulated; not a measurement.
{"formula": "Zr3In7", "space_group": "C2/m", "property": "Bader charges", "method": {"name": "r²SCAN, with Bader's analysis of the density", "program": "our DFT code", "known_error": "In our tests on over 100 crystals, our DFT code's and VASP's mean charges of an element differed by 0.01 e in the median, and by about 0.3 e at most, in perchlorates, where our DFT code's match a calculation with all the electrons."}, "notes": ["Sites are numbered by element in the order of the structure's list, and are given only where an element's atoms differ by 0.05 e or more.", "A Bader charge is not an oxidation state: in a salt it's usually smaller, and in an alloy it also counts how the atoms share the space.", "Our own script averages the atoms' charges, and gives any maximum of the density on a bond between two like atoms of a non-metal or metalloid to those atoms.", "Electrons between the atoms, as in an electride, count as an atom's unless the density has a maximum there."], "values": {"mean_charges_e": {"Zr": 1.08, "In": -0.46}, "charges_of_unlike_sites_e": {"Zr1": 1.16, "Zr2": 1.03, "In1": -0.43, "In2": -0.47, "In3": -0.49, "In4": -0.44}, "mean_basin_volumes_Å3": {"Zr": 18.0, "In": 24.0}}, "structure": {"cell": {"a": 16.448, "b": 4.326, "c": 6.327, "beta": 99.05}, "sites": [["Zr", "2a", 0, 0, 0], ["Zr", "4i", 0.1884, 0, 0.594], ["In", "2c", 0, 0, 0.5], ["In", "4i", 0.2081, 0, 0.1082], ["In", "4i", 0.3928, 0, 0.7087], ["In", "4i", 0.4049, 0, 0.2037]], "relaxed_in": "r²SCAN", "starting_structure": "a calculated one from the Alexandria database"}, "ground_state": {"method": "r²SCAN", "program": "our DFT code", "energy_above_hull_meV_per_atom": 13, "magnetic_order": "none"}, "run_times": {"this_property": ["Our DFT code, r²SCAN single point with Bader charges (10 atoms, 450 k-points): 15 s on 16 vCPUs (AMD EPYC)."]}}